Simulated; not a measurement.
{"material": "amorphous Zn₀.₉Zr₀.₁O₁.₁ on GaN", "family": "amorphous insulators on GaN and silicon carbide", "design": {"channel": "GaN", "host": "Zn", "guest": "Zr", "share": 0.1, "nitrogen": 0}, "what": "one cell of amorphous Zn₀.₉Zr₀.₁O₁.₁", "formula": "Zn58Zr6O70", "method": "Quenched from the melt with the learned potential PET-MAD, which also gave the vibrations, and relaxed with its cell in r²SCAN (our DFT code). The gap with vibrations is from one snapshot, so its difference from the gap at rest is noisy. A gap is at Γ. It passes over one filled level for every 20 anions, and up to as many empty ones that are spread over fewer than ten atoms. The optical permittivity is from r²SCAN in VASP.", "check_against_measurements": {"summary": "Barriers for holes were compared with 18 photoemission values from three groups, mostly of simple oxides on GaN. A change of insulator within one group's values was 0.63 eV off, against 1.03 eV for predicting no change, but among the metal oxides alone it was hardly better than predicting no change. Barriers for electrons failed the same check (1.6 eV off, no better than no change), and oxynitrides, the interface's own dipole and the other properties are unchecked.", "properties": {"barrier for holes": {"bar": "missed, with an error in a change of 0.63 eV, where 0.5 was allowed and predicting no change gives 1.03", "least_change_taken_as_resolved": "0.65 eV"}}, "failed": {"barrier for electrons": "an error in a change of 1.63 eV, against a bar of 0.50 and 1.60 for predicting no change"}}, "known_limit": "Against 12 measured cases on GaN and SiC, ten of this method's conduction edges were within about 0.8 eV, as often high as low. MgO's was about 3 eV too low, and that of an oxide of Al and Ti 1.5 eV too high. So a change in the barrier for electrons between insulators was no better than predicting none.", "caveats": ["By our own rule, a cell is partly crystallised if its cations' strongest Bragg peak is over half a perfect crystal's. Glassy ones have 0.15 to 0.4 of it, and some lie between.", "The hybrid's gaps of these glasses can miss those of real films by about 2 eV either way. Silica's is 9.9 eV against a measured 8.9 (Afanas'ev and Stesmans, 2000), and MgO's barriers on GaN are 2.3 eV for holes and 0.1 for electrons, against a measured 1.2 and 2.8 (Supardan and colleagues, 2019)."], "quench_ps": 15.0, "partly_crystallised": false, "density_g_cm3": 5.649, "optical_permittivity_zz": 4.396, "gap_ev": {"r2scan": 1.699, "hse06": 2.876, "dielectric_dependent_pbe0": 3.384, "dielectric_dependent_pbe0_with_vibrations": 3.207}, "cations": {"Zn": {"anions_around": 4.0, "median_bond_angstrom": 1.981}, "Zr": {"anions_around": 6.333, "median_bond_angstrom": 2.147}}, "largest_force_left_ev_angstrom": 0.038, "structure_from_learned_potential": {"lattice_angstrom": [[11.772, 0.0, 0.0], [0.0, 11.772, 0.0], [0.0, 0.0, 11.772]], "sites_fractional": [["Zn", 0.4846, 0.9789, 0.538], ["O", 0.5146, 0.5167, 0.6359], ["O", 0.6629, 0.2718, 0.8992], ["Zn", 0.8663, 0.456, 0.5972], ["O", 0.7536, 0.0454, 0.2495], ["O", 0.2849, 0.591, 0.7453], ["O", 0.648, 0.7226, 0.5813], ["O", 0.8048, 0.8638, 0.8682], ["Zn", 0.2758, 0.5785, 0.4303], ["Zn", 0.6072, 0.39, 0.0019], ["O", 0.9814, 0.825, 0.402], ["Zn", 0.2142, 0.2463, 0.7499], ["Zn", 0.02, 0.7572, 0.899], ["Zn", 0.6107, 0.9978, 0.3274], ["O", 0.3599, 0.7099, 0.4906], ["O", 0.2764, 0.4343, 0.521], ["Zn", 0.465, 0.2037, 0.6771], ["Zn", 0.6814, 0.9722, 0.9803], ["O", 0.4332, 0.1409, 0.5212], ["Zr", 0.6616, 0.1969, 0.1934], ["Zn", 0.2114, 0.3778, 0.1251], ["O", 0.9882, 0.3517, 0.5479], ["O", 0.7247, 0.5056, 0.0061], ["Zn", 0.8912, 0.7021, 0.6897], ["Zn", 0.818, 0.3669, 0.3705], ["O", 0.3349, 0.5813, 0.2727], ["O", 0.5831, 0.8838, 0.8868], ["Zn", 0.54, 0.159, 0.9244], ["Zn", 0.1217, 0.4408, 0.5804], ["Zn", 0.0282, 0.6929, 0.4878], ["O", 0.5487, 0.5901, 0.378], ["O", 0.6201, 0.2323, 0.6204], ["O", 0.6097, 0.0949, 0.0601], ["O", 0.7052, 0.2477, 0.3586], ["Zr", 0.4304, 0.921, 0.7898], ["Zn", 0.8057, 0.781, 0.0225], ["Zn", 0.5635, 0.2203, 0.4447], ["O", 0.4584, 0.0909, 0.8002], ["Zn", 0.5797, 0.462, 0.4963], ["O", 0.5861, 0.9414, 0.669], ["Zn", 0.8729, 0.8012, 0.2899], ["O", 0.9528, 0.1945, 0.8801], ["O", 0.4903, 0.7462, 0.7527], ["Zn", 0.0639, 0.8918, 0.1071], ["Zn", 0.7222, 0.2767, 0.7414], ["O", 0.7348, 0.6432, 0.7878], ["Zn", 0.9584, 0.2786, 0.2011], ["Zn", 0.3228, 0.0892, 0.9884], ["Zn", 0.1624, 0.5222, 0.8427], ["O", 0.2008, 0.1298, 0.8775], ["O", 0.3471, 0.9448, 0.6251], ["O", 0.3863, 0.6939, 0.0089], ["Zn", 0.1539, 0.9783, 0.815], ["Zn", 0.0743, 0.9542, 0.3639], ["Zn", 0.3132, 0.7199, 0.1977], ["O", 0.8267, 0.8508, 0.6414], ["Zn", 0.8047, 0.209, 0.964], ["Zn", 0.1614, 0.1418, 0.2293], ["Zn", 0.598, 0.6176, 0.0066], ["O", 0.7178, 0.0224, 0.4779], ["Zn", 0.6874, 0.0738, 0.6301], ["O", 0.2979, 0.0865, 0.1589], ["O", 0.8327, 0.0454, 0.0018], ["Zn", 0.4754, 0.7449, 0.3703], ["O", 0.3822, 0.9358, 0.9684], ["Zn", 0.085, 0.1956, 0.9715], ["O", 0.0981, 0.2555, 0.1194], ["O", 0.7426, 0.4614, 0.4817], ["Zn", 0.705, 0.8566, 0.497], ["O", 0.9085, 0.6637, 0.9827], ["O", 0.1323, 0.5249, 0.1575], ["Zn", 0.3159, 0.3166, 0.4049], ["Zn", 0.0489, 0.5131, 0.296], ["O", 0.1765, 0.1739, 0.6074], ["Zn", 0.4045, 0.6399, 0.8498], ["Zn", 0.4864, 0.6826, 0.5965], ["O", 0.1095, 0.5605, 0.4355], ["O", 0.2397, 0.96, 0.3965], ["O", 0.0215, 0.9918, 0.7232], ["Zn", 0.2685, 0.5797, 0.0505], ["O", 0.3666, 0.3196, 0.7481], ["O", 0.3347, 0.3496, 0.2312], ["O", 0.9832, 0.0485, 0.4794], ["O", 0.2562, 0.4365, 0.9718], ["Zn", 0.8822, 0.015, 0.155], ["Zr", 0.8978, 0.0123, 0.8353], ["O", 0.9032, 0.8465, 0.1419], ["O", 0.9339, 0.2326, 0.3547], ["O", 0.2563, 0.8475, 0.8095], ["O", 0.1839, 0.218, 0.3763], ["O", 0.7389, 0.7405, 0.3486], ["Zn", 0.8271, 0.1089, 0.3934], ["Zn", 0.1799, 0.7259, 0.718], ["O", 0.2124, 0.8341, 0.1418], ["O", 0.7801, 0.1065, 0.7584], ["Zn", 0.6402, 0.685, 0.2335], ["Zn", 0.979, 0.9137, 0.5832], ["Zn", 0.2562, 0.812, 0.9759], ["Zr", 0.677, 0.8109, 0.7482], ["O", 0.9088, 0.4454, 0.2487], ["O", 0.4813, 0.3647, 0.4064], ["Zn", 0.414, 0.2106, 0.1737], ["Zn", 0.3596, 0.4615, 0.6624], ["Zr", 0.4727, 0.4696, 0.2602], ["O", 0.8953, 0.6147, 0.5514], ["O", 0.5655, 0.3422, 0.1568], ["O", 0.9543, 0.4369, 0.962], ["Zr", 0.0538, 0.2045, 0.4887], ["O", 0.0466, 0.9153, 0.9416], ["Zn", 0.4913, 0.835, 0.0537], ["O", 0.0409, 0.0255, 0.2141], ["Zn", 0.7439, 0.6299, 0.4754], ["Zn", 0.317, 0.9463, 0.2415], ["O", 0.5498, 0.575, 0.1557], ["Zn", 0.6143, 0.5374, 0.7616], ["Zn", 0.0293, 0.5668, 0.0382], ["O", 0.5216, 0.1334, 0.2841], ["O", 0.1537, 0.6572, 0.9555], ["Zn", 0.8361, 0.5427, 0.883], ["O", 0.6492, 0.7661, 0.0782], ["O", 0.1169, 0.392, 0.7485], ["Zn", 0.2636, 0.8429, 0.5208], ["O", 0.1181, 0.7987, 0.5822], ["Zn", 0.842, 0.4393, 0.0951], ["O", 0.8114, 0.2699, 0.12], ["Zn", 0.2787, 0.0773, 0.521], ["Zn", 0.388, 0.3656, 0.9066], ["O", 0.4372, 0.8281, 0.2217], ["O", 0.5139, 0.5054, 0.895], ["O", 0.8249, 0.4078, 0.7487], ["O", 0.4104, 0.2333, 0.003], ["O", 0.5454, 0.8847, 0.4209], ["O", 0.0289, 0.6627, 0.7645], ["Zn", 0.9697, 0.3506, 0.8163]]}, "structure_after_r2scan": {"lattice_angstrom": [[11.662, 0.01, -0.013], [0.01, 11.528, 0.055], [-0.013, 0.055, 11.937]], "sites_fractional": [["Zn", 0.4954, 0.9675, 0.5328], ["O", 0.5297, 0.5163, 0.6278], ["O", 0.6635, 0.2777, 0.92], ["Zn", 0.8684, 0.444, 0.6005], ["O", 0.7319, 0.0328, 0.2491], ["O", 0.2905, 0.5917, 0.7426], ["O", 0.6678, 0.7331, 0.5769], ["O", 0.798, 0.8727, 0.8852], ["Zn", 0.2779, 0.5729, 0.4417], ["Zn", 0.5832, 0.4015, 0.0082], ["O", 0.0671, 0.7602, 0.34], ["Zn", 0.2062, 0.2475, 0.7438], ["Zn", 0.0351, 0.7583, 0.9037], ["Zn", 0.5666, 0.9707, 0.2716], ["O", 0.3719, 0.7063, 0.4891], ["O", 0.2788, 0.4276, 0.5302], ["Zn", 0.4625, 0.204, 0.6731], ["Zn", 0.6902, 0.9765, 0.9739], ["O", 0.4419, 0.1361, 0.5206], ["Zr", 0.6531, 0.1931, 0.1858], ["Zn", 0.2038, 0.3994, 0.1297], ["O", 0.9831, 0.331, 0.5573], ["O", 0.7045, 0.5242, 0.0265], ["Zn", 0.8984, 0.6889, 0.7061], ["Zn", 0.8049, 0.3578, 0.374], ["O", 0.3299, 0.6085, 0.2884], ["O", 0.5806, 0.8852, 0.8856], ["Zn", 0.5397, 0.1592, 0.9247], ["Zn", 0.1194, 0.4272, 0.5844], ["Zn", 0.039, 0.6839, 0.4936], ["O", 0.5656, 0.6134, 0.3103], ["O", 0.621, 0.2542, 0.6315], ["O", 0.6004, 0.0815, 0.06], ["O", 0.6899, 0.2382, 0.356], ["Zr", 0.4317, 0.9221, 0.7856], ["Zn", 0.8083, 0.7803, 0.0281], ["Zn", 0.5337, 0.2098, 0.4092], ["O", 0.4607, 0.0956, 0.7986], ["Zn", 0.592, 0.3959, 0.5304], ["O", 0.5919, 0.95, 0.6689], ["Zn", 0.915, 0.7721, 0.2868], ["O", 0.9525, 0.2039, 0.8836], ["O", 0.5009, 0.7535, 0.735], ["Zn", 0.0649, 0.9044, 0.1015], ["Zn", 0.7173, 0.276, 0.764], ["O", 0.7389, 0.6455, 0.7892], ["Zn", 0.9529, 0.2764, 0.2108], ["Zn", 0.3194, 0.1013, 0.9863], ["Zn", 0.1639, 0.5291, 0.8401], ["O", 0.1971, 0.1444, 0.88], ["O", 0.3534, 0.9423, 0.6197], ["O", 0.4195, 0.7109, 0.9748], ["Zn", 0.1596, 0.9881, 0.8206], ["Zn", 0.0904, 0.9335, 0.3566], ["Zn", 0.1911, 0.6892, 0.228], ["O", 0.8511, 0.8517, 0.6791], ["Zn", 0.8132, 0.2198, 0.9745], ["Zn", 0.153, 0.1458, 0.2308], ["Zn", 0.5687, 0.6306, 0.0313], ["O", 0.7536, 0.0157, 0.5044], ["Zn", 0.6892, 0.0865, 0.6315], ["O", 0.2839, 0.0921, 0.1503], ["O", 0.8416, 0.0532, 0.0097], ["Zn", 0.4488, 0.7444, 0.3383], ["O", 0.375, 0.9478, 0.9609], ["Zn", 0.0854, 0.2148, 0.9764], ["O", 0.0911, 0.2695, 0.1254], ["O", 0.7424, 0.4561, 0.4874], ["Zn", 0.707, 0.8623, 0.4761], ["O", 0.9173, 0.6687, 0.9822], ["O", 0.1152, 0.5412, 0.1796], ["Zn", 0.3044, 0.3244, 0.4041], ["Zn", 0.0301, 0.5067, 0.3151], ["O", 0.1822, 0.1727, 0.6004], ["Zn", 0.4275, 0.6372, 0.8268], ["Zn", 0.5067, 0.6843, 0.5829], ["O", 0.1088, 0.5389, 0.447], ["O", 0.2557, 0.955, 0.3895], ["O", 0.0273, 0.0166, 0.7288], ["Zn", 0.3152, 0.5822, 0.0273], ["O", 0.3607, 0.3181, 0.7432], ["O", 0.323, 0.3595, 0.2375], ["O", 0.0091, 0.0154, 0.4747], ["O", 0.2427, 0.4359, 0.9706], ["Zn", 0.871, 0.0082, 0.1647], ["Zr", 0.9013, 0.0176, 0.841], ["O", 0.9078, 0.8424, 0.1453], ["O", 0.9235, 0.2203, 0.3602], ["O", 0.2571, 0.8522, 0.8077], ["O", 0.1755, 0.2183, 0.3766], ["O", 0.777, 0.7444, 0.362], ["Zn", 0.8032, 0.1047, 0.3853], ["Zn", 0.1903, 0.7304, 0.7141], ["O", 0.2107, 0.8307, 0.1407], ["O", 0.7735, 0.1094, 0.7697], ["Zn", 0.6679, 0.7214, 0.2436], ["Zn", 0.9868, 0.9172, 0.6045], ["Zn", 0.2673, 0.8118, 0.979], ["Zr", 0.6845, 0.8173, 0.7482], ["O", 0.8932, 0.4446, 0.2584], ["O", 0.4779, 0.3739, 0.4062], ["Zn", 0.3965, 0.2215, 0.1692], ["Zn", 0.3719, 0.4644, 0.661], ["Zr", 0.4676, 0.4786, 0.2573], ["O", 0.9062, 0.6103, 0.5633], ["O", 0.5719, 0.3493, 0.1724], ["O", 0.9371, 0.4386, 0.9749], ["Zr", 0.0496, 0.1856, 0.4893], ["O", 0.048, 0.9206, 0.9393], ["Zn", 0.4962, 0.8585, 0.043], ["O", 0.0359, 0.0231, 0.2192], ["Zn", 0.7545, 0.625, 0.4851], ["Zn", 0.3121, 0.9434, 0.2257], ["O", 0.4544, 0.5214, 0.0947], ["Zn", 0.6327, 0.5193, 0.7571], ["Zn", 0.0353, 0.5633, 0.039], ["O", 0.5023, 0.1309, 0.2665], ["O", 0.1707, 0.6592, 0.9722], ["Zn", 0.8211, 0.5523, 0.9038], ["O", 0.6531, 0.7678, 0.0919], ["O", 0.108, 0.3953, 0.7504], ["Zn", 0.2716, 0.8385, 0.5161], ["O", 0.1202, 0.7994, 0.579], ["Zn", 0.8221, 0.4444, 0.1086], ["O", 0.8064, 0.2696, 0.1305], ["Zn", 0.2847, 0.0731, 0.5172], ["Zn", 0.3781, 0.3679, 0.8977], ["O", 0.4571, 0.8606, 0.2047], ["O", 0.5126, 0.4889, 0.8709], ["O", 0.811, 0.417, 0.7534], ["O", 0.4156, 0.2442, 0.0043], ["O", 0.5494, 0.8793, 0.4089], ["O", 0.0464, 0.6585, 0.7747], ["Zn", 0.9613, 0.3643, 0.8228]]}, "run_times": ["r²SCAN and HSE06 on the channel's crystal in our DFT code (4 atoms): 11 s on 16 vCPUs (Intel Xeon).", "melt, quench and vibrations of the glass with PET-MAD, 6 runs (134 atoms): 2,871 to 3,085 s each on 4 vCPUs (AMD EPYC).", "r²SCAN relaxation of the glass in our DFT code, 6 runs (134 atoms): 192 to 820 s each on 16 vCPUs (AMD EPYC, Intel Xeon).", "levels of the glass in our DFT code, once with HSE06 and twice with dielectric-dependent PBE0, 6 runs (134 atoms): 472 to 1,155 s each on 16 vCPUs (AMD EPYC, Intel Xeon).", "melt and quench of the insulator on the channel with PET-MAD, 10 runs (318 atoms): 826 to 4,331 s each on 16 vCPUs (AMD EPYC, Intel Xeon).", "r²SCAN relaxation of the stack in our DFT code, 10 runs (408 atoms): 367 to 699 s each on 16 vCPUs (AMD EPYC, Intel Xeon)."]}